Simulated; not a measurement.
{"formula": "C3H3N5O4", "space_group": "P2_1/c", "property": "effective masses", "method": {"name": "r²SCAN+rVV10 without spin–orbit coupling or phonons, as the bare bands' conductivity masses, averaged over each edge's carriers at 300 K", "program": "The DFT code and BoltzTraP2 26.3.1"}, "notes": ["A carrier's mass is the harmonic mean over directions.", "The distance to the next band is the least at one k-point, among the states within 0.1 eV of the edge.", "Coordinates of k are in the reciprocal axes of the conventional cell.", "The remaining notes are on the crystal's structure and ground state.", "In a crystal of molecules, the gap in r²SCAN+rVV10 was typically 35 to 45% narrower than by G₀W₀ in our tests."], "caution": "The crystal's structure or ground state is in some doubt; see the notes after the results.", "values": {"electron_mass_mₑ": 8.7, "electron_masses_by_direction_mₑ": {"at 26° from the normal to the bc plane": 6.1, "along b": 9.5, "at 2° from [10−1]": 13}, "electron_density_of_states_mass_mₑ": 8.9, "effective_density_of_conduction_states_at_300_K_per_cm3": 6.6e+20, "conduction_bottom_at": "zone-boundary point k = (0.5, 0, 0)", "distance_to_the_next_conduction_band_eV": 0.0, "hole_mass_mₑ": 7.1, "hole_masses_by_direction_mₑ": {"at 7° from the normal to the bc plane": 4.0, "along b": 8.1, "at 7° from c": 20}, "hole_density_of_states_mass_mₑ": 9.5, "effective_density_of_valence_states_at_300_K_per_cm3": 7.3e+20, "valence_top_at": "Γ", "distance_to_the_next_valence_band_eV": 0.0}, "structure": {"cell": {"a": 6.481, "b": 9.172, "c": 10.543, "beta": 104.36}, "sites": [["C", "4e", 0.0704, 0.2005, 0.4205], ["C", "4e", 0.1287, 0.7473, 0.7585], ["C", "4e", 0.3067, 0.5368, 0.6786], ["H", "4e", 0.2166, 0.7421, 0.8597], ["H", "4e", 0.245, 0.0565, 0.1171], ["H", "4e", 0.3706, 0.5046, 0.78], ["O", "4e", 0.2695, -0.0007, 0.4965], ["O", "4e", 0.3011, 0.1896, 0.6225], ["O", "4e", 0.3648, 0.0084, 0.8688], ["O", "4e", 0.4905, 0.7222, 0.5961], ["N", "4e", 0.0128, 0.1538, 0.296], ["N", "4e", 0.0219, 0.6806, 0.5504], ["N", "4e", 0.1502, 0.6474, 0.6678], ["N", "4e", 0.225, 0.1244, 0.5203], ["N", "4e", 0.494, 0.5956, 0.6309]], "relaxed_in": "r²SCAN+rVV10", "starting_structure": "a measured one from the Crystallography Open Database"}, "ground_state": {"method": "r²SCAN+rVV10", "program": "dft", "energy_above_hull_meV_per_atom": 630, "magnetic_order": "none"}, "notes_on_the_results": {"notes": ["The remaining notes are on the crystal's structure and ground state.", "Its volume ends 7% smaller than in the measured structure from which it began. The calculation leaves out thermal and zero-point expansion.", "Another structure of this formula, a measured one (COD 7235786) in space group P-1, made of separate C₆H₂O₈N₉ and NH₄ groups, lies 30 meV per atom below the crystal."], "on_the_method": {"known_error": "We have no test on crystals of molecules or on bands as narrow as its electrons' and holes', whose masses depend strongly on the functional, and whose real carriers often hop as small polarons."}}, "run_times": {"this_property": ["r²SCAN+rVV10 single point with band energies, 6 runs (60 atoms, 20 k-points): from 11 s (bands at 2 k-points) to 2.3 min (bands at 320 k-points) on 16 vCPUs (Intel Xeon), summing to 6.8 min.", "BoltzTraP2, band interpolation and Boltzmann transport (60 atoms, 14 bands, 378 irreducible k-points): 6 s on 4 vCPUs (AMD EPYC).", "Together these used 1.8 vCPU-hours."]}}